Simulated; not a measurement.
{"formula": "CaCuP2", "space_group": "Fmm2", "property": "electric field gradients and quadrupole couplings", "method": {"name": "r²SCAN", "program": "dft", "known_error": "In our tests on 74 crystals, 83 quadrupole couplings of various elements lay typically 10% from the measured ones, and within 25% four times in five, though small ones can be far off."}, "notes": ["The gradients are for atoms at rest. Vzz is the tensor's principal value of largest size. A coupling is the size of eQVzz/h, for the isotope's tabulated quadrupole moment Q (Stone, IAEA, INDC(NDS)-0833, 2021). A site's number counts its element's sites in the structure's order."], "caution": "Some of these results are doubtful; see the notes after them.", "structure": {"cell": {"a": 5.306, "b": 20.73, "c": 5.224}, "sites": [["Ca", "8c", 0, 0.1164, 0], ["Cu", "8b", 0.25, 0.25, 0.2486], ["P", "8c", 0, 0.1813, 0.4987], ["P", "8d", 0.2065, 0, 0.7186]], "relaxed_in": "r²SCAN", "starting_structure": "a calculated one from the Alexandria database"}, "values": {"sites": {"Ca": {"Vzz_1e21_V_per_m2": -0.25, "asymmetry": 0.8, "isotope": "43Ca", "quadrupole_coupling_size_MHz": 0.243, "highest_NQR_line_MHz": 0.048}, "Cu": {"Vzz_1e21_V_per_m2": 1.72, "asymmetry": 0.31, "Vzz_axis": "along b", "isotope": "63Cu", "quadrupole_coupling_size_MHz": 9.14, "highest_NQR_line_MHz": 4.65}, "P1": {"Vzz_1e21_V_per_m2": -3.58, "asymmetry": 0.12}, "P2": {"Vzz_1e21_V_per_m2": -9.87, "asymmetry": 0.54}}}, "ground_state": {"method": "r²SCAN", "program": "dft", "energy_above_hull_meV_per_atom": 97, "magnetic_order": "none"}, "notes_on_the_results": {"notes": ["By Löwdin's projections, Cu's d orbitals hold 9.67 electrons, and dxy + dx²−y² − (dxz + dyz)/2 − dz² is +0.05, with z along the axis of Vzz. These counts move charge from anions to cations, so they compare only between sites with like neighbours, and to about 0.03 electron. A positive imbalance makes Vzz more positive, but uneven p orbitals, which aren't counted, often outweigh it.", "At Ca, P1 and P2, a coarser mesh of k-points may change the gradient by up to a quarter, or by 0.04 × 10²¹ V/m² where it is small.", "Where the asymmetry is near 1, Vzz's sign and axis say little."]}, "run_times": {"this_property": ["r²SCAN single point with electric field gradients, 2 runs (8 atoms): 32 s (1,323 k-points) and 60 s (3,125 k-points) on 16 vCPUs (Intel Xeon).", "r²SCAN single point (8 atoms, 675 k-points): 73 s on 4 vCPUs (Intel Xeon).", "Together these used 29 vCPU-minutes."]}}